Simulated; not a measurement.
{"material": "rutile TiO₂ with 3 P for Ti and 1 Li for Ti in 16 formula units, in the lowest arrangement found, stress-free", "wanted": "its energy against competing phases", "series": ["rutile TiO₂ with 3 M for Ti and 1 Li for Ti in 16 formula units, in the lowest arrangement found, stress-free: M changes"], "method": "Plane-wave PAW DFT in VASP 6.6.1 (a patched build, r10), at 0 K and without spin, in a neutral periodic cell, Ti₁₂P₃LiO₃₂. It has a cutoff of 600 eV, mostly the GW potentials, a correction for Pulay stress, and 8 k-points, moved a quarter of a step off Γ. The learned potential PET-MAD relaxed all 90 distinct arrangements of the added and missing atoms. It then searched for distortions from 222 shaken starts, and PBEsol relaxed its lowest 4 minima and went on from the lowest. The arrangements had two searches, of which the second and longer favoured symmetric ones, and replaced the first only if PBEsol put it 3 meV per formula unit lower. As the cell repeats, its added Li and P atoms form endless sheets of sites under 4.7 Å apart. Each functional relaxed the atoms and the lattice itself, and went on downhill wherever a vibration at Γ was unstable, alone or with a strain, whose stiffness was taken from the learned potential. So only distortions with this cell's period were tried. Each other phase has its own search and relaxations, in a cell and on a k-mesh of its own. The α-PbO₂-type cell had no test of its vibrations in DFT. HSE06's energies are for the r²SCAN+rVV10 structures, as PBEsol's on a fine k-mesh plus the hybrid's change from it on a coarse one.", "definitions": "A formula unit is that of the undoped host, TiO₂, with its share of any added or missing atoms. Energies have no zero-point or thermal part, and no surfaces. A cell's framework is the bonds of the cations on Ti's sites, up to 1.3 times each one's mean length. The cell counts as its phase while it keeps most of the ideal framework's bonds, gains few others, and keeps roughly its shape, so it may be tilted, distorted, or rebuilt around a dopant. Coordinations are Hoppe's effective ones.", "known_errors": ["Against measurements, where the first method is judged by marks that were set beforehand.", "The enthalpy from undoped rutile to anatase, brookite and α-PbO₂-type TiO₂, in r²SCAN+rVV10, PBEsol, the LDA and HSE06: 3 changes are off by 169%, 287%, 240% and 305% of their mean size (mark 50%); the sign is right in 0, 0, 0 and 0 of 3 (mark 100%). That misses.", "Every method here puts undoped anatase, brookite and α-PbO₂-type TiO₂ below rutile, though all three are measured to lie above it.", "In four cases, finer k-meshes moved these energies by up to 1.5 meV per formula unit (6% of that difference), and HSE06's by up to 4 meV (1% of that one).", "A doped cell is one arrangement, and not an average over them. So the arrangement, and the cell's shape, can decide the sign of a change, and of a trend with the share.", "The learned potential slightly favours polar forms. Of the first 135 cells that were searched again from another seed, two ended lower, by 1 and 4 meV per formula unit. "], "doubts": ["Some of these results are doubtful; see the notes after them."], "the anatase phase's energy over the rutile one's, in meV per formula unit": {"r²SCAN+rVV10": 19.1, "PBEsol": -28.6, "LDA": 6.6, "HSE06": -61.9, "methods_agree_on_the_sign": "no"}, "the α-PbO₂-type phase's energy over the rutile one's, in meV per formula unit": {"r²SCAN+rVV10": -31.1, "PBEsol": -14.6, "LDA": -35.9, "HSE06": 3.8, "methods_agree_on_the_sign": "no"}, "changes": {"from": "rutile TiO₂, stress-free", "the anatase phase's energy over the rutile one's, in meV per formula unit": {"r²SCAN+rVV10": 23.4, "PBEsol": 34.2, "LDA": 41.2, "HSE06": 29.4, "methods_agree_on_the_sign": "yes"}, "the α-PbO₂-type phase's energy over the rutile one's, in meV per formula unit": {"r²SCAN+rVV10": -4.5, "PBEsol": 7.8, "LDA": -7.4, "HSE06": 10.0, "methods_agree_on_the_sign": "no"}}, "each_phase_in_r²SCAN+rVV10": {"rutile": {"space_group": "P1", "a_b_c_A": [4.661, 4.696, 2.934], "volume_per_formula_unit_A3": 32.02, "mean_bond_A_and_coordination": {"Ti": [1.926, 5.3], "Li": [2.073, 4.7], "P": [1.544, 4.0]}, "framework's_bonds": {"ideal": 96, "lost": 8, "new": 0}, "largest_shift_from_an_ideal_site_A": 0.98, "HSE06_gap_eV": 3.87}, "anatase": {"space_group": "P1", "a_b_c_A": [3.8, 3.747, 9.908], "volume_per_formula_unit_A3": 35.22, "mean_bond_A_and_coordination": {"Ti": [1.917, 5.2], "P": [1.534, 4.0], "Li": [2.054, 4.5]}, "framework's_bonds": {"ideal": 96, "lost": 10, "new": 0}, "largest_shift_from_an_ideal_site_A": 1.04, "HSE06_gap_eV": 4.13}, "α-PbO₂-type": {"space_group": "P1", "a_b_c_A": [4.56, 5.695, 4.756], "volume_per_formula_unit_A3": 30.77, "mean_bond_A_and_coordination": {"Ti": [1.918, 5.0], "P": [1.542, 4.0], "Li": [2.076, 4.8]}, "framework's_bonds": {"ideal": 96, "lost": 11, "new": 1}, "largest_shift_from_an_ideal_site_A": 0.72, "HSE06_gap_eV": 4.27}}, "notes_on_the_results": {"doubts": ["The α-PbO₂-type cell is partly rebuilt, since its framework has 1 bond that the ideal phase lacks."]}, "run_times": ["a search with the learned potential PET-MAD, 3 runs (48 atoms): 366 to 529 s each on 16 vCPUs (AMD EPYC).", "a search with the learned potential PET-MAD, 3 runs (48 atoms): 610 to 688 s each on 32 vCPUs (AMD EPYC).", "PBEsol relaxation in VASP, 16 runs (48 atoms): 103 to 1,293 s each on 32 vCPUs (AMD EPYC, Intel Xeon).", "PBEsol forces on displaced atoms in VASP, 35 runs (48 atoms): 874 to 3,437 s each on 32 vCPUs (AMD EPYC, Intel Xeon).", "r²SCAN+rVV10 relaxation in VASP, 5 runs (48 atoms): 681 to 1,749 s each on 32 vCPUs (AMD EPYC).", "PBEsol permittivity and Born charges by perturbation theory in VASP, 3 runs (48 atoms): 2,128 to 3,228 s each on 32 vCPUs (AMD EPYC, Intel Xeon).", "r²SCAN+rVV10 forces on displaced atoms in VASP, 27 runs (48 atoms): 698 to 2,219 s each on 32 vCPUs (AMD EPYC, Intel Xeon).", "r²SCAN+rVV10 relaxation under constant forces in VASP, 2 runs (48 atoms): 1,927 to 2,889 s each on 32 vCPUs (Intel Xeon).", "r²SCAN+rVV10 levels on a fine mesh in VASP (48 atoms): 1,942 s on 32 vCPUs (Intel Xeon).", "PBEsol relaxation under constant forces in VASP, 2 runs (48 atoms): 607 to 924 s each on 32 vCPUs (AMD EPYC).", "PBEsol levels on a fine mesh in VASP, 4 runs (48 atoms): 499 to 823 s each on 32 vCPUs (AMD EPYC, Intel Xeon).", "LDA relaxation in VASP, 4 runs (48 atoms): 359 to 1,254 s each on 32 vCPUs (AMD EPYC).", "LDA forces on displaced atoms in VASP, 20 runs (48 atoms): 166 to 1,574 s each on 32 vCPUs (AMD EPYC, Intel Xeon).", "LDA permittivity and Born charges by perturbation theory in VASP (48 atoms): 2,977 s on 32 vCPUs (AMD EPYC).", "LDA relaxation under constant forces in VASP, 2 runs (48 atoms): 445 to 470 s each on 32 vCPUs (AMD EPYC, Intel Xeon).", "LDA levels on a fine mesh in VASP (48 atoms): 535 s on 32 vCPUs (AMD EPYC).", "HSE06 single point in VASP, 3 runs (48 atoms): 935 to 1,963 s each on 32 vCPUs (AMD EPYC, Intel Xeon).", "dielectric-dependent hybrid single point in VASP (48 atoms): 1,806 s on 32 vCPUs (AMD EPYC)."]}